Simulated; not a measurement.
{"property": "binding energies and charge levels of a defect pair", "host": "zinc-blende ZnTe", "formula": "ZnTe", "space_group": "F-43m", "defect": "N on a site of Te next to P on a site of Te", "symbol": "N_Te–P_Te", "method": "The defects' values and the gaps are calculated by DFT, and not measured. The main ones are the hybrid HSE06's, with r²SCAN's beside them where those were obtained. The program is the DFT code (and for some runs version 0.2.0), a plane-wave PAW code, at 420 eV, with one mean-value k-point in each supercell. In every functional the cell is held at r²SCAN's lattice, and the host's sites and the distances between them are r²SCAN's. At each charge r²SCAN relaxed many starts in the small cell (sites, bonds made or broken, spins and random moves), and the best of those in the main cell. HSE06 then relaxed the best few at the charges that might be stable, with further starts where a carrier might settle on one atom. Charged cells have Kumagai and Oba's correction (Phys. Rev. B 89, 195205), by our own code, with the static permittivity. Band edges are the perfect crystal's in the same functional, a hybrid's from a coarse mesh plus r²SCAN's change to a fine one, and they aren't shifted to the measured gap. As a check of the size, r²SCAN's lowest structures were relaxed again in the large cell. There is no spin–orbit coupling, dispersion term or vibrational energy. Each run's spin is collinear and fixed. Open shells with no net spin were tried only on dangling bonds in a covalent crystal, or where some moments had turned over by themselves. Holes on separate anions were mostly tried only with parallel spins, so their net spin is undecided.", "known_error": "Against 60 measured levels of pairs, most of them in Si and none a deep one in an oxide, this method's HSE06 missed by 0.09 eV on average and by at most 0.42, so close levels or spins may be in the wrong order, and 14 of the 60 came out metastable or at or beyond a band's edge. Against 18 measured binding energies HSE06 missed by 0.21 eV on average and by at most 0.74, nearly always binding too strongly. Other functionals' values weren't checked against measurements. Levels in wide-gap oxides and nitrides are probably less sure, since they move with the share of exact exchange. The large cell moved about 95% of r²SCAN's levels and bindings by 0.09 eV or less, though it tends to move a layered host's further. Searching 61 defects again, with three times the random moves, found a lower state in HSE06 for 5 of them, by 0.2 to 0.5 eV, and at 7 of 183 stable charges.", "definitions": "The two parts are nearest neighbours of their kinds of site, and an interstitial lies beside its partner or on an atom beside it. A binding energy is the separate parts' energy less the pair's, so it's positive where they attract. At a fixed charge the parts share it in the cheapest way that their counted states allow, which may leave a hole (h⁺) or an electron (e⁻) to the crystal. At a given Fermi level each has its own stable charge, and electrons come and go at that level. A neutral defect is the lowest of its neutral state and its charged ones with their carriers given to the crystal, at the band's edge or self-trapped. Each charge has the lowest sites, shape and spin that were found for it, so a level may join states on unlike sites. Levels are thermodynamic. Stable charges, structures and unlabelled values are HSE06's. A level at or just beyond an edge is of a localised state, and may lie inside the real gap, above all where HSE06's is too narrow. Another functional's values are for the same charges, from its own valence band, and may lie outside its own gap. They're left out where no such state was obtained in it, or its lowest isn't counted. A state isn't counted if a carrier has over 30% of its weight spread on the far half of the atoms, so shallow, hydrogen-like levels are missing, and such a donor or acceptor shows as charged across the gap. Nor is one in which the host breaks down at an extreme charge, by joining its anions with more holes than the parts bring or by further atoms leaving their sites, though most that have a milder charge's shape do count, as do most pairs with v_O at +2. Such states weren't searched in full. A state's energy is its cell's less the perfect cell's, with its electrons exchanged at the valence band's top and no reservoir for its atoms. Its nearest atoms are in Å from its middle. An atom's moment is the spin in its share of the cell, which can be a neighbour's dangling bond's. A small v is a vacancy.", "notes_with_values_in_HSE06_unless_they_name_another_method": ["Some of these results are doubtful; see the notes after them."], "band_gap_eV": {"HSE06": 2.24, "r2SCAN": 1.79}, "binding_energies": {"at_fixed_charge": [{"reaction": "N_Te(-1) + P_Te(-1) + 4 h⁺ → N_Te–P_Te(+2)", "binding_eV": {"HSE06": 1.04}}, {"reaction": "N_Te(-1) + P_Te(-1) → N_Te–P_Te(-2)", "binding_eV": {"HSE06": -0.42, "r2SCAN": -0.41, "r2SCAN_in_the_large_cell": -0.4}}], "by_fermi_level_in_HSE06": [{"fermi_level": "the valence band's top", "reaction": "N_Te(-1) + P_Te(-1) → N_Te–P_Te(+2) + 4 e⁻", "binding_eV": {"HSE06": 1.04}}, {"fermi_level": "mid-gap", "reaction": "N_Te(-1) + P_Te(-1) → N_Te–P_Te(-2)", "binding_eV": {"HSE06": -0.42}}, {"fermi_level": "the conduction band's bottom", "reaction": "N_Te(-1) + P_Te(-1) → N_Te–P_Te(-2)", "binding_eV": {"HSE06": -0.42}}], "between_neutral_defects_in_HSE06": {"binding_eV": {"HSE06": 0.2}, "with_their_carriers_in_the_crystal": ["N_Te(-1)", "P_Te(-1)"]}}, "stable_charges_in_HSE06": [2, -2], "charge_transition_levels": [{"transition": "(+2/-2)", "above_valence_band_eV": {"HSE06": 0.36, "r2SCAN": 0.08, "r2SCAN_in_the_large_cell": 0.07}, "below_conduction_band_in_HSE06_eV": 1.87}], "levels_of_metastable_charges_between": [{"transition": "(+2/+1)", "above_valence_band_eV": {"HSE06": 0.58, "r2SCAN": 0.32}, "below_conduction_band_in_HSE06_eV": 1.65}, {"transition": "(+1/0)", "above_valence_band_eV": {"HSE06": 0.26, "r2SCAN": 0.03}, "below_conduction_band_in_HSE06_eV": 1.98}, {"transition": "(0/-1)", "above_valence_band_eV": {"HSE06": 0.36}, "below_conduction_band_in_HSE06_eV": 1.88}, {"transition": "(-1/-2)", "above_valence_band_eV": {"HSE06": 0.26}, "below_conduction_band_in_HSE06_eV": 1.98}], "parts_alone": {"N_Te": {"stable_charges_in_HSE06": [-1], "charge_transition_levels": []}, "P_Te": {"stable_charges_in_HSE06": [-1], "charge_transition_levels": []}}, "states": [{"method": "HSE06", "charge": 4, "stable_for_fermi_levels_eV": null, "net_spin_μB": 0, "structure": "One N lies 0.96 Å from a 4-fold site of Te, with 1 P at 1.49 Å and 1 Zn at 1.92 Å. One P lies between the sites, with 1 N at 1.49 Å, 4 Zn at 2.97 to 3.80 Å and 2 Te at 3.23 Å. A 4-fold site of Te is empty, 3.37 Å from the N and 3.99 Å from the P. Those two atoms are 1.49 Å apart.", "energy_eV": {"HSE06": 12833.349}, "of_which_Kumagai_Oba_correction_eV": 1.214}, {"method": "HSE06", "charge": 3, "stable_for_fermi_levels_eV": null, "net_spin_μB": 1, "structure": "One Zn lies between the sites, with 1 N at 1.96 Å, 2 Te at 2.54 to 2.55 Å and 1 P at 3.22 Å. One N lies 0.86 Å from a 4-fold site of Te, with 1 P at 1.54 Å and 2 Zn at 1.96 to 2.22 Å. One P lies 0.70 Å from a 4-fold site of Te, with 1 N at 1.54 Å and 4 Zn at 2.57 to 3.22 Å. A 4-fold site of Te is empty, 3.68 Å from the Zn, 4.51 Å from the N and 4.50 Å from the P. A 4-fold site of Zn is empty, 1.04 Å from the Zn, 2.36 Å from the N and 3.18 Å from the P. The two empty sites are 2.65 Å apart. Its largest moments, in μB, are 0.37 on N and 0.23 on P.", "energy_eV": {"HSE06": 12832.841}, "of_which_Kumagai_Oba_correction_eV": 0.617}, {"method": "HSE06", "charge": 2, "stable_for_fermi_levels_eV": [0.0, 0.36], "net_spin_μB": 2, "structure": "One Zn lies between the sites, with 1 N at 1.94 Å, 2 Te at 2.56 Å and 1 P at 2.90 Å. One N lies 0.98 Å from a 4-fold site of Te, with 1 P at 1.61 Å and 2 Zn at 1.94 to 1.99 Å. One P lies 0.64 Å from a 4-fold site of Te, with 1 N at 1.61 Å and 3 Zn at 2.45 to 2.90 Å. A 4-fold site of Zn is empty, 1.06 Å from the Zn, 2.47 Å from the N and 2.83 Å from the P. A 4-fold site of Te is empty, 3.71 Å from the Zn, 4.66 Å from the N and 4.09 Å from the P. The two empty sites are 2.65 Å apart. Its largest moments, in μB, are 0.83 on P, 0.59 on N, 0.11 on Zn and 0.11 on Zn.", "energy_eV": {"HSE06": 12832.638}, "of_which_Kumagai_Oba_correction_eV": 0.205, "nearest_atoms": ["Zn -0.19 1.33 0.19", "N -1.27 0.14 1.27", "P -0.92 -1.39 0.91", "Zn -2.59 0.84 2.59", "Zn -2.68 -2.43 -0.43", "Zn 0.42 -2.43 2.67", "Te 1.98 2.30 1.16", "Te -1.16 2.30 -1.98", "Zn 3.84 1.08 -3.85", "Zn 0.06 -2.70 -3.85", "Zn 3.85 -2.71 -0.06", "Zn 0.44 3.86 2.70", "Zn -2.70 3.86 -0.44", "Te -1.10 2.31 4.20", "Te -4.20 2.31 1.10"], "next_state_found": {"method": "HSE06", "higher_by_eV": {"HSE06": 0.05}, "net_spin_μB": 0, "structure": "One Zn lies between the sites, with 1 N at 1.91 Å, 2 Te at 2.53 to 2.59 Å and 1 P at 3.11 Å. One N lies 0.99 Å from a 4-fold site of Te, with 1 P at 1.57 Å and 2 Zn at 1.91 to 2.04 Å. One P lies 0.59 Å from a 4-fold site of Te, with 1 N at 1.57 Å and 3 Zn at 2.38 to 3.02 Å. A 4-fold site of Zn is empty, 1.10 Å from the Zn, 2.38 Å from the N and 3.09 Å from the P. A 4-fold site of Te is empty, 3.75 Å from the Zn, 4.58 Å from the N and 4.45 Å from the P. The two empty sites are 2.65 Å apart."}}, {"method": "HSE06", "charge": 1, "stable_for_fermi_levels_eV": null, "net_spin_μB": 1, "structure": "One Zn lies between the sites, with 1 N at 1.87 Å, 2 Te at 2.58 Å and 1 P at 2.88 Å. One N lies between the sites, with 1 P at 1.62 Å and 2 Zn at 1.87 to 1.91 Å. One P lies 0.54 Å from a 4-fold site of Te, with 1 N at 1.62 Å and 3 Zn at 2.32 to 2.88 Å. A 4-fold site of Zn is empty, 1.11 Å from the Zn, 2.47 Å from the N and 2.85 Å from the P. A 4-fold site of Te is empty, 3.76 Å from the Zn, 4.70 Å from the N and 4.18 Å from the P. The two empty sites are 2.65 Å apart. Its largest moments, in μB, are 0.65 on P and 0.13 on N.", "energy_eV": {"HSE06": 12833.22}, "of_which_Kumagai_Oba_correction_eV": -0.005}, {"method": "HSE06", "charge": 0, "stable_for_fermi_levels_eV": null, "net_spin_μB": 0, "structure": "One N lies on a 4-fold site of Te, with 4 Zn at 1.95 to 1.99 Å. One P lies between the sites, with 3 Zn at 2.40 to 2.44 Å and 1 Te at 2.56 Å. A 4-fold site of Te is empty, 4.37 Å from the N and 1.03 Å from the P. Those two atoms are 4.03 Å apart. Of the host's other atoms, these have drawn apart: Zn–Te from 2.65 to 3.84 Å.", "energy_eV": {"HSE06": 12833.481}, "of_which_Kumagai_Oba_correction_eV": 0}, {"method": "HSE06", "charge": -1, "stable_for_fermi_levels_eV": null, "net_spin_μB": 1, "structure": "One N lies on a 4-fold site of Te, with 4 Zn at 1.94 to 2.00 Å. One P lies on a 4-fold site of Te, with 3 Zn at 2.33 to 2.34 Å. Those two atoms are 4.60 Å apart. Its largest moments, in μB, are 0.72 on P.", "energy_eV": {"HSE06": 12833.84}, "of_which_Kumagai_Oba_correction_eV": 0.185}, {"method": "HSE06", "charge": -2, "stable_for_fermi_levels_eV": [0.36, 2.24], "net_spin_μB": 0, "structure": "One N lies on a 4-fold site of Te, with 4 Zn at 1.97 to 2.01 Å. One P lies on a 4-fold site of Te, with 4 Zn at 2.33 to 2.40 Å. Those two atoms are 4.02 Å apart.", "energy_eV": {"HSE06": 12834.098}, "of_which_Kumagai_Oba_correction_eV": 0.572, "nearest_atoms": ["N -0.02 -1.42 1.42", "P 0.02 1.42 -1.42", "Zn 1.16 -2.54 2.54", "Zn -1.17 -0.31 2.59", "Zn -1.17 -2.59 0.31", "Zn 0.90 -0.16 0.16", "Zn -1.35 0.21 -2.86", "Zn -1.35 2.86 -0.21", "Zn 1.37 2.78 -2.78"]}], "search": {"charges_tried": [-4, -3, -2, -1, 0, 1, 2, 3, 4, 5, 6], "r2SCAN_relaxations_in_the_small_cell": 714, "r2SCAN_relaxations_in_the_main_cell": 70, "HSE06_relaxations": 48}, "host_crystal": {"lattice": "relaxed in r²SCAN", "primitive_cell_Å": ["3.0569 -3.0569 0.0000", "-3.0569 0.0000 -3.0569", "3.0569 3.0569 0.0000"], "atoms_Å": ["Zn 0.0000 0.0000 0.0000", "Te 1.5284 -1.5284 -1.5284"], "static_permittivity_in_r2SCAN_xx_yy_zz": [10.5, 10.5, 10.5], "supercells": {"small": {"atoms": 64, "nearest_image_Å": 12.2}, "main": {"atoms": 216, "nearest_image_Å": 18.3, "matrix": [[-3, -6, -3], [-3, 0, 3], [-3, 0, -3]], "k_point": [0.23, -0.23, -0.25]}, "large": {"atoms": 384, "nearest_image_Å": 24.5}}}, "notes_on_the_results": {"notes_with_values_in_HSE06_unless_they_name_another_method": ["N_Te–P_Te(+2) has another spin within 0.1 eV, so its spin is undecided.", "N_Te–P_Te(+2) has more of the host's atoms off their sites than at -2, so its further carriers may be held by the rearranged host as much as by the defect.", "For N_Te–P_Te(-1), 2 of 9 relaxations in HSE06 gave no result, so a lower state may be missing.", "For N_Te–P_Te(+1), 1 of 9 relaxations in HSE06 gave no result, so a lower state may be missing.", "For P_Te(0), 1 of 5 relaxations in HSE06 gave no result, so a lower state may be missing."]}, "run_times": ["search of many r²SCAN relaxations, four at a time, in the small cell, 15 runs (64 atoms): 1,578 to 4,221 s each on 16 vCPUs (AMD EPYC).", "r²SCAN relaxation, in the main cell, 72 runs: 6 to 29 s each on one H100.", "HSE06 band edges, in the primitive cell (2 atoms): 12 s on 32 vCPUs (AMD EPYC).", "r²SCAN band edges, in the primitive cell, 2 runs (2 atoms): 6 to 27 s each on 32 vCPUs (AMD EPYC).", "HSE06 relaxation, in the main cell, 46 runs: 19 to 10,123 s each on one H100.", "HSE06 relaxation, in the main cell, which ended unfinished, 3 runs: 334 to 910 s each on 16 vCPUs (AMD EPYC).", "HSE06 run in the DFT code that was repeated with more memory, which ended unfinished, 3 runs: 996 to 5,449 s each on 60 vCPUs (AMD EPYC, Intel Xeon).", "r²SCAN relaxation, in the large cell, 3 runs: 12 to 41 s each on one H100."]}